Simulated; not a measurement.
{"formula": "Cu2CdSnSe4", "space_group": "I-42m", "property": "relaxed structure and ground state", "method": {"name": "vdW-DF-cx", "program": "VASP 6.6.1", "in_general": "The crystal is relaxed with density functional theory in VASP, a plane-wave PAW code, using vdW-DF-cx, a nonlocal van der Waals functional, with spin. DFT starts from a learned potential's guess (PET-MAD or PET-OMat) where that lies near the starting structure, and from the starting structure too where the guess goes far. A few collinear magnetic orders are tried wherever a moment survives, and the relaxation keeps the starting symmetry unless such an order lowers it. All this is at 0 K, for perfectly ordered crystals, without zero-point energy, spin–orbit coupling or a Hubbard U. VASP gives the energies, forces and stresses, and our own optimiser moves the atoms and the cell, with the stress corrected for the finite cutoff."}, "values": {"volume_Å3_per_atom": 24.36, "density_g_per_cm3": 5.74, "formation_energy_eV_per_atom": -0.31, "band_gap_eV": 0.0, "magnetic_order": "none"}, "structure": {"cell": {"a": 5.837, "c": 11.441}, "sites": [["Cu", "4d", 0, 0.5, 0.25], ["Cd", "2a", 0, 0, 0], ["Sn", "2b", 0, 0, 0.5], ["Se", "8i", 0.246, 0.246, 0.3582]], "relaxed_in": "vdW-DF-cx", "starting_structure": "a measured one from the Crystallography Open Database", "before_relaxation": {"space_group": "I-42m", "cell": {"a": 5.834, "c": 11.404}, "sites": [["Cu", "4d", 0, 0.5, 0.25], ["Cd", "2a", 0, 0, 0], ["Sn", "2b", 0, 0, 0.5], ["Se", "8i", 0.2379, 0.2379, 0.3624]]}}, "measured": ["Measured at an unlisted temperature: a = 5.834 Å and c = 11.404 Å (Olekseyuk et al., Journal of Alloys and Compounds 340, 141, 2002; COD 1531985). The relaxed volume is 0.4% larger. In the measured cell, the relaxed fractional coordinates put every atom within 0.09 Å of its measured place."], "notes_on_the_results": {"notes": ["Relaxed Cu₂CdSnSe₄: space group I-42m, 8 atoms in the primitive cell, 24.36 Å³ per atom, 5.74 g/cm³", "Neighbours: Cu has 4 Se at 2.41 Å [CuSe₄ tetrahedron, angles 105 to 118°]. Cd has 4 Se at 2.65 Å [CdSe₄ tetrahedron, angles 105 to 112°]. Sn has 4 Se at 2.60 Å [SnSe₄ tetrahedron, angles 103 to 113°]. Se has 2 Cu at 2.41 Å, 1 Sn at 2.60 Å and 1 Cd at 2.65 Å.", "Formation energy: −0.310 eV per atom, from fcc Cu (space group Fm-3m), hcp Cd (space group P6_3/mmc), white Sn (space group I4_1/amd; vdW-DF-cx puts this form 56 meV per atom lower than grey Sn) and trigonal Se (space group P3_121).", "Magnetism: no moments. No lower state came from starting with parallel spins.", "Band gap (vdW-DF-cx): none, or under 0.05 eV, as the valence and conduction bands touch or nearly do. The density of states at the Fermi level, averaged over about 0.1 eV, is under 0.02 per eV per atom."]}, "run_times": {"this_calculation": ["VASP, vdW-DF-cx single point, 4 runs (8 atoms): from 25 s (3×3×3 k-mesh, spin-polarised, light settings) to 72 s (147 k-points, spin-polarised, light settings) on 16 vCPUs, summing to 3.2 min.", "The learned potential PET-OMat, finite-difference Hessian to precondition DFT's relaxation (8 atoms): 10 s on 4 vCPUs (AMD EPYC).", "VASP, vdW-DF-cx relaxation (8 atoms, 5×5×5 k-mesh, 3 steps): 2.0 min on 16 vCPUs (AMD EPYC).", "VASP, vdW-DF-cx single point with band energies (8 atoms, 245 k-points, bands at 272 k-points): 3.2 min on 16 vCPUs (Intel Xeon).", "Together these used 2.3 vCPU-hours."]}}